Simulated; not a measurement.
{"formula": "FeNiRh", "space_group": "I4mm", "property": "magnetic moments under pressure", "method": {"name": "r²SCAN, from cells of slightly less and more volume with the shape and atoms relaxed, at 0 K", "program": "dft", "known_error": "In our tests of r²SCAN on three strongly magnetic metals, the net moment's fall with pressure was within 12% of the measured one in two of them, but three times too small in YFe₂, and in 29 crystals whose d ln m/d ln V was 1 or more, another meta-GGA found no magnetic order in half, and typically differed by a factor of two in the rest."}, "notes": ["The remaining notes are on the crystal's structure and ground state.", "r²SCAN puts the magnetic metals Cr, Fe and Co too low in energy beside many of their compounds, so one that has been made can seem unstable, most of all where that element is among its competing phases.", "r²SCAN can give a metal moments that are too large, or that the real one lacks, and can choose the wrong order."], "caution": "Some of these results are doubtful; see the notes after them.", "structure": {"cell": {"a": 2.905, "c": 8.872}, "sites": [["Fe", "2a", 0, 0, 0], ["Ni", "2a", 0, 0, 0.3521], ["Rh", "2a", 0, 0, 0.6663]], "relaxed_in": "r²SCAN", "starting_structure": "a calculated one from the Alexandria database"}, "values": {"log_moment_slope_with_log_volume": 0.43, "hydrostatic_bulk_modulus_GPa": 205}, "ground_state": {"method": "r²SCAN", "program": "dft", "energy_above_hull_meV_per_atom": 98, "magnetic_order": "ferromagnetic"}, "notes_on_the_results": {"notes": ["With 2% less and more volume (steps of 0.02 in ln V), and the shape and atoms relaxed, in the same magnetic order, the pressure changes by +4.31 and −3.88 GPa, which is a bulk modulus of 205 GPa. Each 1% of volume changes a by 0.31% and c by 0.37%.", "The integral of the spin density's size, which is 1.81 μB per atom, changes by −0.83% when squeezed and by +0.89% when stretched, so d ln m/d ln V is 0.43. The net moment changes by −0.027 and +0.031 μB per formula unit.", "In this method a strain lowers the structure's energy, so it is mechanically unstable, and these results are for it with its symmetry kept.", "The remaining notes are on the crystal's structure and ground state.", "The crystal's relaxation moved far from the starting structure.", "The ground state leaves out spin–orbit coupling, which is strong on Rh, and can change or remove the moments, and with them the order and any gap."]}, "run_times": {"this_property": ["r²SCAN relaxation in a fixed cell, 7 runs (3 atoms, 6,561 k-points, spin-polarised): from 13 s (2 steps) to 50 s (3 steps) on 16 vCPUs, summing to 2.5 min."]}}